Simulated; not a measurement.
{"step": "C2H4* → CH2CH* + H*", "face": "Pt(111)", "about": "Part of a network of reactions for the thermal atomic layer deposition of Pt on itself. The slab was cut from the crystal at rev-vdW-DF2's lattice (a = 3.954 Å), and is 6.8 Å thick, with its lowest 50% of atoms held. In rev-vdW-DF2's tests of this slab with Cl, CO and an adatom, a finer k-mesh than the energies' moved an energy of adsorption by up to 0.02 eV (1.5%), a wider cell (where the site was the same) by 0.03 eV (1.7%), and more held layers by 0.04 eV (2.7%), where the percentages are of those energies' mean size.", "method": "Plane-wave PAW DFT in our DFT code. rev-vdW-DF2 made the structures and vibrations, from starts that learned potentials proposed, and r²SCAN+rVV10, optB88-vdW and RPBE are single points on those structures. optB88-vdW is close kin to rev-vdW-DF2, so their agreement shows little, and RPBE has no dispersion, so it binds large fragments too weakly. A star marks what is adsorbed. Each fragment is alone in its cell on a clean face, where a film that grows is crowded and rough. Energies are electronic, with no zero-point energy unless they say so. The slab is Pt76, with its lowest 38 atoms held, in a cell of 1.29 nm² by 22.5 Å, with a dipole correction. Its k-mesh is 2×2 shifted for structures and 3×3 shifted for energies, which are extrapolated from a Gaussian smearing of 0.2 eV. Each energy had a search for lower electronic states. rev-vdW-DF2's also tested for a magnet, and the other methods have spin only where it found one. Wavenumbers are with the slab held still, so by the reduced mass the stretch of a bond to one of its atoms is too low, by up to about half where that atom is much the lighter. Reactants and products are each at their lowest found, and apart, from runs that aren't among those timed here. Free molecules and solids were relaxed in rev-vdW-DF2 too, in cells and meshes of their own, and each method has one cutoff for them and the slab. Atoms count as bonded within 1.22 times the sum of their covalent radii plus 0.1 Å, and hollows of different stacking aren't told apart.", "search": "The learned potential PET-MAD began 18 scans and 40 guesses with the bonds half made, and refined the lowest, which it also tried at 24 other places. Another learned potential climbed from 32 copies of the lowest tops. DFT tried 1 of the lowest paths, and a lower one may exist. Moves between sites and conformers are taken to be faster than the step. One calculator jumped between all these structures, which is the likely cause of any warning on its trajectory's energy.", "known_errors": ["Against 15 barriers of small molecules on Ru, Rh, Ir and NiAl, derived from measurements (three are those of functionals that match molecular beams, one of them RPBE), the mean absolute error was 0.41 eV (46% of the mean size) in rev-vdW-DF2, 0.50 (55%) in r²SCAN+rVV10, 0.35 (39%) in optB88-vdW and 0.16 (18%) in RPBE. On average rev-vdW-DF2 put the 7 from the gas 0.56 eV (77%) too low, the 5 splittings on the surface 0.29 eV (31%) too low and the 3 recombinations 0.28 eV (22%) too high. In rev-vdW-DF2, 29 differences between them of over 0.2 eV (0.87 on average) were 58% off, and 86% had the right sign. So rev-vdW-DF2 missed our pass mark (0.2 eV and 25%, with differences under 50% off and 85% right in sign). RPBE met it. Trends between faces are barely tested. No measured case had a halogen, a precursor or a large ligand, or was on Mo or a silicide.", "A random 162 steps were searched again on PET-MAD alone, about three times as hard and from another seed. In rev-vdW-DF2 its top was over 0.1 eV lower (about 14% of a typical barrier) in 24, and that much higher in 11. Only 10 of the lower ones were converged saddles that lead to the products, and those were at most 0.5 eV lower.", "As a test of the program alone, VASP made r²SCAN+rVV10 single points on the same structures for 1099 steps of smaller fragments without spin. Its barriers differed from our DFT code's by a mean 0.004 eV (0.6% of their mean size), and by at most 0.03."], "outcome": "The top is a saddle that was converged on DFT's forces, with a negative curvature along its mode. DFT relaxations from its two sides gave the structures before and after it. Those could stop at 0.05 eV/Å, so either may be a shelf and no true minimum.", "top_above_the_reactants_eV": {"rev-vdW-DF2": 0.7, "r²SCAN+rVV10": 0.63, "optB88-vdW": 0.84, "RPBE": 0.86, "range": "0.23 eV, 30% of their mean size (0.21 eV without RPBE)"}, "top_above_the_free_molecule_eV": {"rev-vdW-DF2": -0.79, "r²SCAN+rVV10": -1.14, "optB88-vdW": -0.62, "RPBE": 0.15, "range": "1.29 eV, 191% of their mean size (0.52 eV without RPBE)", "signs": "differ, but only by RPBE's"}, "reaction_energy_eV": {"rev-vdW-DF2": 0.05, "r²SCAN+rVV10": -0.07, "optB88-vdW": 0.18, "RPBE": 0.21, "range": "0.28 eV, 220% of their mean size (0.25 eV without RPBE)", "signs": "differ"}, "rates": {"about": "By transition-state theory, at kT/h over the highest in free energy of the top and the two sides, with no tunnelling, diffusion or count of equivalent paths. Where two fragments meet, a constant is per site, and is to be multiplied by both coverages. The adsorbate's atoms vibrate harmonically on a rigid slab, with imaginary modes and those under 50 cm⁻¹ raised to that, which understates the entropy of what is loosely bound.", "°C": [200, 300, 400], "forward": {"rev-vdW-DF2_zero_point_change_to_the_top_eV": -0.15, "rev-vdW-DF2_prefactor_over_the_top_at_300_°C_per_s": "3.0e+12", "log10_rate_constant_per_s": {"rev-vdW-DF2": [6.5, 7.6, 8.4], "r²SCAN+rVV10": [7.3, 8.3, 8.9], "optB88-vdW": [5.1, 6.4, 7.4], "RPBE": [4.8, 6.2, 7.2], "range": [2.5, 2.1, 1.7], "range_without_RPBE": [2.2, 1.9, 1.5]}}, "backward": {"rev-vdW-DF2_zero_point_change_to_the_top_eV": 0.04, "rev-vdW-DF2_prefactor_over_the_top_at_300_°C_per_s": "9.2e+12", "log10_rate_constant_per_s": {"rev-vdW-DF2": [5.5, 6.9, 7.8], "r²SCAN+rVV10": [5.1, 6.5, 7.5], "optB88-vdW": [5.6, 6.9, 7.8], "RPBE": [5.5, 6.9, 7.8], "range": [0.5, 0.4, 0.3], "range_without_RPBE": [0.5, 0.4, 0.3]}}, "from_the_gas": {"about": "Of an ideal gas that is trapped at every collision, and then either leaves or takes this step, on 15 sites a nm².", "collisions_per_site_and_s_at_10_Pa": [15000.0, 14000.0, 13000.0], "log10_chance_per_collision": {"rev-vdW-DF2": [0.0, 0.0, 0.0], "r²SCAN+rVV10": [0.0, 0.0, 0.0], "optB88-vdW": [0.0, 0.0, 0.0], "RPBE": [-5.2, -5.0, -4.8], "range": [5.2, 5.0, 4.8], "range_without_RPBE": [0.0, 0.0, 0.0]}}}, "in_rev-vdW-DF2": {"apart": {"C2H4*": "C to 1 Pt (×2)", "CH2CH*": "C to 2 Pt; C to 1 Pt", "H*": "H to 3 Pt"}, "along_the_path": {"before": {"eV_against_the_top_on_the_structures_mesh": -0.72, "parting_C1–H3_Å": 1.1, "bonded": "C to 1 Pt (×2)"}, "top": {"eV_against_the_top_on_the_structures_mesh": 0.0, "parting_C1–H3_Å": 1.53, "bonded": "C to 2 Pt; H to 1 Pt; C to 1 Pt"}, "after": {"eV_against_the_top_on_the_structures_mesh": -0.57, "parting_C1–H3_Å": 2.97, "bonded": "C to 2 Pt; H to 2 Pt; C to 1 Pt"}}, "at_the_top": {"bonds_to_the_slab_Å": {"C1–Pt(s)": [2.08, 2.19], "H3–Pt(s)": [1.63], "C4–Pt(s)": [2.08]}, "own_bonds_Å": {"C1–H2": 1.1, "C1–C4": 1.48, "C4–H5": 1.1, "C4–H6": 1.1}, "bader_charge_e": 0.05, "bader_charges_e": {"C1": -0.15, "H2": 0.09, "H3": 0.06, "C4": -0.04, "H5": 0.05, "H6": 0.05}, "work_function_eV": {"clean": 5.95, "with_it": 5.38}, "d_band_centre_of_the_bonded_atoms_when_clean_eV": -2.18, "largest_move_of_a_slab_atom_Å": 0.2, "wavenumbers_cm-1": "764i 201 251 317 494 548 577 707 897 958 1024 1057 1120 1383 1970 2947 2953 3016", "structure_Å": "C1 0.00 0.00 1.68; H2 0.06 0.78 2.46; H3 1.52 -0.16 1.77; C4 -0.55 -1.33 2.03; H5 0.14 -2.02 2.53; H6 -1.52 -1.27 2.55; Pt(s) -1.08 0.84 0.12; Pt(s) 1.54 -0.23 0.15; Pt(s) -0.83 -2.03 0.09"}}, "notes": ["No barrier was sought between the gas and its adsorbed state."], "run_times": ["a search for a fragment's poses with the learned potential PET-MAD (82 atoms): 101 s on 16 vCPUs (AMD EPYC).", "a search for a step's saddles with the learned potential PET-MAD (82 atoms): 1,215 s on 16 vCPUs (Intel Xeon).", "rev-vdW-DF2 search for a saddle and its ends in our DFT code, with the learned potential PET-MAD choosing the steps (82 atoms): 563 s on 16 vCPUs (AMD EPYC).", "rev-vdW-DF2 relaxation of a slab in our DFT code (76 atoms): 85 s on 16 vCPUs (Intel Xeon).", "rev-vdW-DF2 single point on a slab in our DFT code, with a search for lower electronic states, 3 runs (76 to 82 atoms): 46 to 676 s each on 16 vCPUs (AMD EPYC, Intel Xeon).", "r²SCAN+rVV10 single point on a slab in our DFT code, with a search for lower electronic states, 2 runs (76 to 82 atoms): 208 to 235 s each on 16 vCPUs (AMD EPYC).", "optB88-vdW single point on a slab in our DFT code, with a search for lower electronic states, 2 runs (76 to 82 atoms): 71 to 132 s each on 16 vCPUs (AMD EPYC, Intel Xeon).", "RPBE single point on a slab in our DFT code, with a search for lower electronic states, 2 runs (76 to 82 atoms): 78 to 171 s each on 16 vCPUs (AMD EPYC, Intel Xeon).", "searches for saddles and their ends with a learned potential, and not DFT (82 atoms): 15 s on one shared H100.", "rev-vdW-DF2 force constants of an adsorbate by finite differences in our DFT code (82 atoms): 2,087 s on 16 vCPUs (AMD EPYC)."]}